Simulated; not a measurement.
{"material": "HfSe₂ on ZrS₂", "family": "stacked monolayers of transition-metal dichalcogenides", "design": {"first": "ZrS2", "second": "HfSe2"}, "what": "The band offsets of one monolayer on another. The barrier for an electron is the second sheet's conduction edge less the first's, and for a hole the first's valence edge less the second's. Where a sheet's two faces are of different elements, the one named last faces the other sheet. A polar sheet's free structure may be given either way up. No sheet's stability was tested. Structures are Cartesian, in Å.", "method": "Each free sheet is relaxed in r²SCAN+rVV10 within its structure type, after a rough relaxation in PBEsol. Its band edges against the vacuum are HSE06's, with r²SCAN's shift by spin–orbit coupling. A slightly strained common cell, relaxed in r²SCAN+rVV10, adds the dipole that joining makes. It stands for a twisted or incommensurate stack, on which the spacing and binding depend. The sheets' mixing of states and screening of each other are left out, as are excitons, and an alloy is one ordered cell. All is in VASP, without spin polarisation.", "check_against_measurements": {"summary": "Five measured barriers for electrons, all between dichalcogenides of Mo, W or Pt, were missed by 0.07 eV on average, and the difference between two that share a sheet by 0.13 eV, against 0.29 for predicting no change. Three are differences of excitons' energies that neglect their binding, so are probably too small (Baranowski 2017, Catanzaro 2023, Zhao 2024), one is converted from a valence offset (Li 2021, with Goryca 2019's gaps), and the only one from tunnelling spectra was missed by 0.26 eV (Zhang 2025). No polar sheet, no sheet of Zr, Hf or Pd, and no gap or binding energy was checked.", "properties": {"barrier for electrons": {"bar": "missed, with only five measured junctions and four independent changes, where it asks for six of each (their error in a change was 0.13 eV, against 0.29 for predicting none)", "least_change_taken_as_resolved": "0.3 eV"}}, "failed": {"barrier for holes": "an error in a change of 1.12 eV, against a bar of 0.35 and 1.07 for predicting no change, mostly through three doubtful measurements among nine"}}, "caution": "Some of these results are doubtful; see the notes after them.", "first": {"name": "ZrS2", "formula": "ZrS2", "structure_type": "octahedra, like CdI₂", "edges_against_the_facing_vacuum_eV": {"r2SCAN": {"valence": -6.782, "conduction": -5.244}, "HSE06": {"valence": -7.099, "conduction": -5.074}, "HSE06_with_spin_orbit_shift": {"valence": -7.056, "conduction": -5.076}}, "edges_in_this_cell's_zone": ["Γ", "M"], "gap_eV": 1.981, "least_direct_gap_eV": 2.562, "vacuum_rise_from_far_to_facing_side_eV": -0.0, "before_relaxing": {"symbols": ["S", "Zr", "S"], "cell": [[3.6751, 0.0, 0.0], [-1.83755, 3.18273, 0.0], [0.0, 0.0, 16.900193]], "positions": [[-0.0, 2.12182, 7.0], [0.0, 0.0, 8.450097], [1.83755, 1.06091, 9.900193]]}, "relaxed": {"symbols": ["S", "Zr", "S"], "cell": [[3.678316, 0.0, 0.0], [-1.839158, 3.185515, 0.0], [0.0, 0.0, 16.88292]], "positions": [[-0.0, 2.123677, 7.0], [-0.0, 0.0, 8.44146], [1.839158, 1.061838, 9.88292]]}}, "second": {"name": "HfSe2", "formula": "HfSe2", "structure_type": "octahedra, like CdI₂", "edges_against_the_facing_vacuum_eV": {"r2SCAN": {"valence": -5.887, "conduction": -4.928}, "HSE06": {"valence": -6.115, "conduction": -4.794}, "HSE06_with_spin_orbit_shift": {"valence": -5.924, "conduction": -4.792}}, "edges_in_this_cell's_zone": ["Γ", "M"], "gap_eV": 1.132, "least_direct_gap_eV": 2.052, "vacuum_rise_from_far_to_facing_side_eV": -0.0, "before_relaxing": {"symbols": ["Se", "Hf", "Se"], "cell": [[3.861, 0.0, 0.0], [-1.9305, 3.343724, 0.0], [0.0, 0.0, 17.046895]], "positions": [[-0.0, 2.229149, 7.0], [0.0, 0.0, 8.523448], [1.9305, 1.114575, 10.046895]]}, "relaxed": {"symbols": ["Se", "Hf", "Se"], "cell": [[3.752469, 0.0, 0.0], [-1.876235, 3.249734, 0.0], [0.0, 0.0, 17.114778]], "positions": [[-0.0, 2.166489, 7.0], [-0.0, 0.0, 8.557389], [1.876235, 1.083245, 10.114778]]}}, "alignment": "type II, with electrons in ZrS₂ and holes in HfSe₂, 0.88 eV apart", "barriers_from_first_into_second_eV": {"electron": 0.247, "hole": -1.096}, "stack": {"principal_strains": [[0.0101, 0.0101], [-0.0098, -0.0098]], "spacing_A": 3.338, "rigid_binding_meV_per_A2": 13.71, "rise_of_second_sheet_by_the_dipole_eV": -0.037, "before_relaxing": {"symbols": ["S", "Zr", "S", "S", "Zr", "S", "S", "Zr", "S", "S", "Zr", "S", "S", "Zr", "S", "S", "Zr", "S", "S", "Zr", "S", "Se", "Hf", "Se", "Se", "Hf", "Se", "Se", "Hf", "Se", "Se", "Hf", "Se", "Se", "Hf", "Se", "Se", "Hf", "Se", "Se", "Hf", "Se"], "cell": [[9.830494, 0.0, 0.0], [-4.915248, 8.513458, 0.0], [0.0, 0.0, 23.336698]], "positions": [[4.213069, 0.810805, 7.0], [6.319603, 1.216208, 8.44146], [4.915247, 2.837819, 9.88292], [3.51089, 4.45943, 7.0], [5.617425, 4.864833, 8.44146], [4.213069, 6.486444, 9.88292], [0.702178, 2.027014, 7.0], [2.808712, 2.432417, 8.44146], [1.404356, 4.054028, 9.88292], [2.808711, 8.108055, 7.0], [0.0, 0.0, 8.44146], [8.426138, 1.621611, 9.88292], [-1e-06, 5.675639, 7.0], [2.106534, 6.081041, 8.44146], [0.702178, 7.702653, 9.88292], [7.021781, 3.243222, 7.0], [-0.702179, 3.648625, 8.44146], [-2.106535, 5.270236, 9.88292], [-3.510892, 6.891847, 7.0], [-1.404357, 7.29725, 8.44146], [2.106535, 0.405403, 9.88292], [2.416533, 5.440236, 16.336698], [1.714355, 7.46725, 14.779309], [0.309999, 5.845638, 13.22192], [5.225246, 3.00782, 16.336698], [4.523068, 5.034833, 14.779309], [3.118712, 3.413222, 13.22192], [8.033959, 0.575403, 16.336698], [7.331781, 2.602417, 14.779309], [5.927425, 0.980805, 13.22192], [-1.094357, 4.224028, 16.336698], [-1.796535, 6.251041, 14.779309], [6.629602, 4.62943, 13.22192], [1.714356, 1.791611, 16.336698], [1.012178, 3.818625, 14.779309], [-0.392179, 2.197013, 13.22192], [-0.392179, 7.872653, 16.336698], [3.820891, 1.386208, 14.779309], [-2.498714, 8.278055, 13.22192], [5.927424, 6.656444, 16.336698], [0.31, 0.17, 14.779309], [3.820889, 7.061846, 13.22192]]}, "relaxed": {"symbols": ["S", "Zr", "S", "S", "Zr", "S", "S", "Zr", "S", "S", "Zr", "S", "S", "Zr", "S", "S", "Zr", "S", "S", "Zr", "S", "Se", "Hf", "Se", "Se", "Hf", "Se", "Se", "Hf", "Se", "Se", "Hf", "Se", "Se", "Hf", "Se", "Se", "Hf", "Se", "Se", "Hf", "Se"], "cell": [[9.830494, 0.0, 0.0], [-4.915248, 8.513458, 0.0], [0.0, 0.0, 23.332702]], "positions": [[4.214636, 0.811834, 7.000374], [6.319456, 1.215322, 8.425016], [4.916261, 2.838448, 9.855923], [3.510774, 4.457088, 7.000061], [5.618079, 4.864885, 8.425182], [4.21456, 6.483723, 9.840754], [0.700751, 2.027412, 7.0], [2.807892, 2.433428, 8.425342], [1.401813, 4.053858, 9.853628], [2.808987, 8.107538, 7.000197], [-6e-06, 0.000386, 8.424292], [8.42412, 1.619605, 9.847814], [0.00056, 5.675742, 7.00292], [2.106607, 6.079895, 8.425046], [0.70274, 7.70089, 9.853015], [7.020492, 3.24379, 7.000296], [-0.702845, 3.648977, 8.425004], [-2.102337, 5.27357, 9.848941], [-3.510364, 6.892575, 7.000284], [-1.403371, 7.297651, 8.424673], [2.104156, 0.408206, 9.841043], [2.416107, 5.439897, 16.332532], [1.713319, 7.467595, 14.758827], [0.310101, 5.844917, 13.179765], [5.225428, 3.007809, 16.332547], [4.523139, 5.034061, 14.758534], [3.119422, 3.413085, 13.182146], [8.033826, 0.576248, 16.332702], [7.331373, 2.601956, 14.757934], [5.928106, 0.982026, 13.182196], [-1.094733, 4.224352, 16.332243], [-1.795997, 6.250181, 14.758998], [6.625947, 4.627553, 13.186051], [1.714263, 1.791696, 16.332149], [1.012396, 3.819166, 14.759468], [-0.389439, 2.198349, 13.186227], [-0.391649, 7.872147, 16.331612], [3.821507, 1.386866, 14.757966], [-2.496662, 8.274285, 13.193407], [5.92722, 6.655829, 16.332305], [0.309933, 0.170591, 14.758907], [3.818349, 7.065724, 13.194573]]}}, "notes_on_the_results": {"warnings": ["One barrier is too near zero for this method to settle the type of alignment."]}, "run_times": ["r²SCAN+rVV10 relaxation of a free sheet in VASP, on 9×9 k-points, 2 runs (3 atoms): 298 to 416 s each on 16 vCPUs (AMD EPYC, Intel Xeon).", "r²SCAN and HSE06 bands of a free sheet in VASP, on 12×12 k-points, 2 runs (3 atoms): 104 to 106 s each on 16 vCPUs (Intel Xeon).", "r²SCAN bands of a free sheet with spin–orbit coupling in VASP, on 24×24 k-points, 2 runs (3 atoms): 201 to 241 s each on 16 vCPUs (AMD EPYC).", "r²SCAN+rVV10 search for the stack's spacing in VASP, on 3×3 k-points (42 atoms): 886 s on 16 vCPUs (Intel Xeon).", "r²SCAN+rVV10 relaxation of the stack in VASP, on 3×3 k-points (42 atoms): 3,819 s on 16 vCPUs (Intel Xeon).", "r²SCAN+rVV10 energy and dipole of the stack in VASP, on 3×3 k-points (42 atoms): 1,817 s on 16 vCPUs (Intel Xeon).", "r²SCAN+rVV10 energy and dipole of the stack's lower sheet in VASP, on 3×3 k-points (21 atoms): 583 s on 16 vCPUs (AMD EPYC).", "r²SCAN+rVV10 energy and dipole of the stack's upper sheet in VASP, on 3×3 k-points (21 atoms): 610 s on 16 vCPUs (Intel Xeon)."]}